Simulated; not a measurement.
{"formula": "Tl2Ge2Se5", "space_group": "C2/c", "property": "electric field gradients and quadrupole couplings", "method": {"name": "r²SCAN+rVV10", "program": "dft", "known_error": "In our tests on 74 crystals, 83 quadrupole couplings of various elements lay typically 10% from the measured ones, and within 25% four times in five, though small ones can be far off."}, "notes": ["The gradients are for atoms at rest. Vzz is the tensor's principal value of largest size. A coupling is the size of eQVzz/h, for the isotope's tabulated quadrupole moment Q (Stone, IAEA, INDC(NDS)-0833, 2021). A site's number counts its element's sites in the structure's order.", "Spin–orbit coupling is left out, which can move the gradients at and beside Tl. In our tests it moved some heavy elements' by next to nothing, and Bi's in Bi₂Se₃ by over half.", "We haven't compared a gradient at Tl1 and Tl2 with measurement, so the known error doesn't cover it.", "The remaining notes are on the crystal's structure and ground state.", "The gap in r²SCAN+rVV10 is typically 20 to 30% too narrow, by our tests."], "values": {"sites": {"Tl1": {"Vzz_1e21_V_per_m2": -14.1, "asymmetry": 0.79}, "Tl2": {"Vzz_1e21_V_per_m2": -12.9, "asymmetry": 0.64}, "Ge1": {"Vzz_1e21_V_per_m2": -5.68, "asymmetry": 0.4, "Vzz_axis": "towards a neighbouring Se", "isotope": "73Ge", "quadrupole_coupling_size_MHz": 26.9, "highest_NQR_line_MHz": 4.43}, "Ge2": {"Vzz_1e21_V_per_m2": -4.31, "asymmetry": 0.44, "Vzz_axis": "towards a neighbouring Se", "isotope": "73Ge", "quadrupole_coupling_size_MHz": 20.4, "highest_NQR_line_MHz": 3.35}, "Se1": {"Vzz_1e21_V_per_m2": -43.3, "asymmetry": 0.3}, "Se2": {"Vzz_1e21_V_per_m2": -32.0, "asymmetry": 0.33}, "Se3": {"Vzz_1e21_V_per_m2": -38.3, "asymmetry": 0.33}, "Se4": {"Vzz_1e21_V_per_m2": 35.5, "asymmetry": 0.09}, "Se5": {"Vzz_1e21_V_per_m2": -39.3, "asymmetry": 0.32}, "Se6": {"Vzz_1e21_V_per_m2": 35.5, "asymmetry": 0.17}}}, "structure": {"cell": {"a": 15.604, "b": 15.494, "c": 9.002, "beta": 107.2}, "sites": [["Tl", "8f", 0.1397, 0.0601, 0.0962], ["Tl", "8f", 0.1727, 0.3685, 0.405], ["Ge", "8f", 0.068, 0.2022, 0.6104], ["Ge", "8f", 0.1079, 0.375, 0.913], ["Se", "4e", 0, 0.5307, 0.25], ["Se", "4e", 0, 0.8953, 0.25], ["Se", "8f", 0.0458, 0.2843, 0.0663], ["Se", "8f", 0.1209, 0.1225, 0.4431], ["Se", "8f", 0.1846, 0.287, 0.7739], ["Se", "8f", 0.217, 0.4568, 0.0834]], "relaxed_in": "r²SCAN+rVV10", "starting_structure": "a measured one from the Crystallography Open Database"}, "ground_state": {"method": "r²SCAN+rVV10", "program": "dft", "energy_above_hull_meV_per_atom": 0, "magnetic_order": "none"}, "notes_on_the_results": {"notes": ["By Löwdin's projections, Ge1's p orbital along the axis of Vzz holds 0.79 electrons, and the two across it 0.75 each on average; Ge2's p orbital along the axis of Vzz holds 0.77 electrons, and the two across it 0.74 each on average. These counts move charge from anions to cations, so they compare only between sites with like neighbours, and to about 0.03 electron. In our tests an imbalance of under 0.2 electron followed the gradient poorly."]}, "run_times": {"this_property": ["r²SCAN+rVV10 single point with electric field gradients (36 atoms, 45 k-points): 42 s on 16 vCPUs (AMD EPYC).", "r²SCAN+rVV10 single point (36 atoms, 45 k-points): 60 s on 16 vCPUs (AMD EPYC).", "Together these used 27 vCPU-minutes."]}}